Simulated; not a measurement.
{"formula": "AgZnAlF6", "space_group": "P-31c", "property": "relaxed structure and formation energy", "method": {"name": "r²SCAN", "program": "dft", "known_error": "On oxides and halides in our tests, it missed measured formation enthalpies by 0.07 eV per atom and volumes by 1% on average. Its competing phases and elements may have used one too. Put on one zero, their energies agreed within 0.13 meV per atom in nine of ten, but about one magnetic run in fifty ended in another state."}, "notes": ["A learned potential took the relaxation's first steps, and DFT finished it. No distortion of lower symmetry was looked for, except any that an order of spins or orbitals brings, so the crystal may be unstable against one.", "The hull is built from a list of measured and predicted phases of these elements, in the same method. Most of those were relaxed by a learned potential and then loosely by DFT, which in a few left the potential's cell as it was.", "In our tests the cohesive energies of 22 transition metals missed by 0.4 eV per atom on average, and a compound carries its elements' errors in proportion.", "The formation energy is relative to fcc Ag, hcp Zn, fcc Al and F₂ molecules.", "Our list of phases has no other structure of this formula, so none was compared.", "r²SCAN puts Cu's and Ag's filled d levels too high, so such a compound's gap is typically 1 to 2 eV too narrow, and can close."], "values": {"formation_energy_eV_per_atom": -2.823, "energy_above_hull_meV_per_atom": 32, "cohesive_energy_eV_per_atom": 4.29, "band_gap_eV": 3.03, "gap_is_direct": true, "least_direct_gap_eV": 3.03, "density_g_per_cm3": 4.42, "volume_Å3_per_atom": 13.12, "magnetic_order": "none", "dimensions_of_bonding": 3, "is_polar": false, "nearest_neighbours_Å": {"Al–F": 1.81, "Zn–F": 2.03, "Ag–F": 2.47}, "neighbours": {"Ag": "6 F at 2.47 Å [AgF₆ octahedron, angles 85 to 95°]", "Zn": "6 F at 2.03 Å [ZnF₆ octahedron, angles 73 to 97°]", "Al": "6 F at 1.81 Å [AlF₆ octahedron, angles 84 to 94°]", "F": "1 Al at 1.81 Å, 1 Zn at 2.03 Å (Al–F–Zn 101°) and 1 Ag at 2.47 Å"}, "shortest_distances_of_other_pairs_Å": {"Zn–Al": 2.98, "Ag–Zn": 3.93, "Ag–Al": 3.93}, "lowest_mixture_of_other_formulas": [{"formula": "Ag2AlF5", "space_group": "Immm", "share_of_atoms": 0.444, "formation_energy_eV_per_atom": -2.545, "structure_is_from": "Alexandria"}, {"formula": "ZnF2", "space_group": "P4_2/mnm", "share_of_atoms": 0.333, "formation_energy_eV_per_atom": -2.591, "structure_is_from": "the Materials Project"}, {"formula": "AlF3", "space_group": "R-3c", "share_of_atoms": 0.222, "formation_energy_eV_per_atom": -3.87, "structure_is_from": "the Materials Project"}], "energy_above_that_mixture_meV_per_atom": 32}, "structure": {"cell": {"a": 5.159, "c": 10.248}, "sites": [["Ag", "2b", 0, 0, 0], ["Zn", "2c", "1/3", "2/3", 0.25], ["Al", "2d", "2/3", "1/3", 0.25], ["F", "12i", 0.0313, 0.3894, 0.6501]], "relaxed_in": "r²SCAN", "before_relaxation": {"source": "a calculated one from the Alexandria database", "space_group": "P-31c", "cell": {"a": 5.257, "c": 10.436}, "sites": [["Ag", "2b", 0, 0, 0], ["Zn", "2c", "1/3", "2/3", 0.25], ["Al", "2d", "2/3", "1/3", 0.25], ["F", "12i", 0.0327, 0.3909, 0.6507]]}}, "notes_on_the_results": {"notes": ["Through its 6 F, Ag shares corners with 6 Zn and 6 Al. Through its 6 F, Zn shares edges with 3 Al, and corners with 6 Ag. Through its 6 F, Al shares edges with 3 Zn, and corners with 6 Ag.", "No moments survive from a start with parallel spins.", "The band gap is direct, at Γ."]}, "run_times": {"relaxation_and_ground_state": ["The learned potential PET-MAD, first guess at the structure, which DFT may not use (18 atoms): 13 s on 4 vCPUs (Intel Xeon).", "r²SCAN single point (18 atoms, 48 k-points, spin-polarised): 12 s on 4 vCPUs (AMD EPYC).", "r²SCAN relaxation (18 atoms, 48 k-points, 6 steps): 13 s on 4 vCPUs (AMD EPYC).", "r²SCAN relaxation (18 atoms, 196 k-points, 2 steps): 7 s on 16 vCPUs (AMD EPYC).", "r²SCAN single point with band energies, 2 runs (18 atoms, 48 k-points): 14 s (bands at 35 k-points) and 14 s (bands at 33 k-points) on 4 vCPUs (AMD EPYC).", "Together these used 6.3 vCPU-minutes."]}}